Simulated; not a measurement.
{"formula": "TiBr3", "space_group": "P6_3/mcm", "property": "refractive index and optical absorption", "method": {"name": "r²SCAN+U+rVV10 by independent particles, moved to HSE06's gap, without excitons, local fields, phonons or spin–orbit coupling", "program": "dft", "known_error": "We have no test on magnets, and in our tests on 54 other crystals with direct gaps over 1.2 eV, it missed the refractive index measured below the gap by 3% on average."}, "notes": ["In a magnet one shift for all transitions is crude, and those within an ion's own shell, which colour many such crystals, are missing. Local fields would lower the index and the absorption most for light polarised perpendicular to its chains.", "HSE06 can hold up moments and open a false gap in a compound that is really a metal, as many with one d electron or a mixed valence are.", "The onsets share the error of HSE06's gap. In our tests on 44 magnetic insulators of 3d metals, HSE06 missed the measured gap, mostly an edge of absorption, by 0.7 eV on average, and was usually too wide.", "The remaining notes are on the crystal's structure and ground state.", "In our tests on five chlorides and bromides, the gap in r²SCAN with a U was up to 1.5 eV too narrow.", "r²SCAN+U+rVV10 can choose the wrong magnetic order, or give one to a crystal that really has none.", "A U can give moments to a compound with one d electron that really has none, as it does the metal SrVO₃, and VO₂, whose ions really pair."], "caution": "Some of these results are doubtful; see the notes after them.", "values": {"refractive_index_at_long_wavelengths": 2.08, "electronic_permittivity": 4.34, "refractive_index_at_589_nm": 2.19, "refractive_index_at_589_nm_by_polarisation": {"across c": 2.12, "along c": 2.33}, "birefringence_at_long_wavelengths": 0.171, "birefringence_at_589_nm": 0.211, "abbe_number": null, "onset_of_direct_absorption_at_1_per_μm_eV": 2.5, "onset_above_band_gap_eV": 0.11, "onset_of_direct_absorption_at_10_per_μm_eV": 3.66, "direct_absorption_at_589_nm_per_μm": 0, "efficiency_of_an_ideal_solar_cell_0.5_μm_thick_by_direct_absorption_percent": 6.9}, "structure": {"cell": {"a": 6.584, "c": 6.174}, "sites": [["Ti", "2b", 0, 0, 0], ["Br", "6g", 0.315, 0, 0.25]], "relaxed_in": "r²SCAN+U+rVV10 (U = 1.4 eV on Ti)", "starting_structure": "a calculated one from the Materials Cloud three-dimensional crystals database, as copied in the data set Massive Atomic Diversity"}, "ground_state": {"method": "r²SCAN+U+rVV10", "program": "dft", "energy_above_hull_meV_per_atom": 20, "magnetic_order": "antiferromagnetic"}, "notes_on_the_results": {"notes": ["Every transition is moved up by 0.85 eV, which makes the least direct gap 2.39 eV, as in HSE06. That is also its band gap.", "The transition across r²SCAN+U+rVV10's least direct gap is weak: its Kane energy 2|p|²/m is 0.02 eV, as a mean over polarisations (0.03 across c and 0.00 along c). Several states lie at each end, and the Kane energy is summed over those at one end. The first transition at that point whose mean Kane energy is 1 eV or more lies 1.66 eV higher.", "Some polarisation reaches 1 per μm at 2.45 eV, but from 2.66 to 3.08 eV none does, and only at 3.57 eV do they all. By axis, it is first reached at 2.46 eV across c and 3.57 eV along c. In between, the strongest absorption falls back to 0.23 per μm, at 3.41 eV.", "Up to 9 eV, the mean ε₂, smoothed, has peaks of 6.2 at 4.1 eV, 4.6 at 6.0 eV, 4.2 at 6.6 eV and 2.2 at 8.3 eV.", "The mean index rises by 0.0888 from 656 to 486 nm, for an Abbe number of 13.4, which doesn't count, since the crystal absorbs at or near those wavelengths.", "Sunlight (AM1.5G) offers 7.6 mA/cm² above the band gap of 2.39 eV, of which a film 500 nm thick on a mirror, with no reflection at its front, absorbs 3.6. With only the radiative loss of a perfect absorber with that gap, a film's efficiency would be 6.9%.", "The order of its spins splits polarisations that the given structure makes alike, so the spread of the onsets is unsure, and the birefringence may owe something to that order.", "A weaker band lies below the main absorption, and the onset at 1 per μm may be either's.", "The remaining notes are on the crystal's structure and ground state.", "The crystal lies 20 meV per atom above another structure of this formula, a measured one (COD 1535702) in space group P-1."]}, "run_times": {"this_property": ["HSE06 single point with band energies (16 atoms, 18 k-points, bands at 6 k-points, spin-polarised): 43 s on 16 vCPUs (AMD EPYC).", "r²SCAN+U+rVV10 single point with independent-particle optics, 2 runs (16 atoms, 90 k-points, spin-polarised): 31 s (1 k-point for the optics, 50 empty bands) and 7.9 min (102 empty bands) on 16 vCPUs (AMD EPYC).", "Together these used 2.4 vCPU-hours."]}}